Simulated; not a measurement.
{"material": "amorphous B₆₆Si₂₈O₆ at 2.515 g/cm³", "family": "covalent amorphous films", "design": {"base": "B", "second": "Si", "second_percent": 28, "third": "O", "third_percent": 6, "fourth": null, "fourth_percent": 0, "packing": 104}, "nominal_atomic_percent": {"B": 66.0, "O": 6.0, "Si": 28.0}, "method": "One cell of this glass, which learned potentials quenched from the melt and DFT then relaxed. One cell's values scatter about the glass's. Springs hindered gas molecules from forming while it was hot, and where there is Si they also hinder any O from bonding to C or H. The density is an input. So fast a quench leaves far more dangling bonds than a real film has, and the composition may really crystallise or unmix. VASP then calculated the cells in r²SCAN+rVV10 at one k-point, without spin. A cell counts as relaxed if no force is over 0.15 eV/Å. A learned potential proposes how the ions follow a strain or a field, and directions in which it slides are pinned. That can leave one cell's modulus a fifth too high. The moduli are Voigt's averages, an upper bound. Neighbours are counted within 0.4 Å of the sum of their covalent radii but not across four-membered rings, and their means are over the atoms other than hydrogen. The mean bond length averages each kind of bond's median, and leaves out bonds to hydrogen. The formation energy is from the elements' crystals and molecules, whose runs had their own cutoff and k-meshes, with no correction. The electrons' responses are plain r²SCAN's. The spectrum is of independent electrons on a finer mesh, with the empty bands raised by HSE06's shift. The index is at 633 nm, from ε∞ in a finite field, with that spectrum's dispersion. A defect's absorption can pull a cell's index below √ε∞.", "check_against_measurements": {"summary": "Against measurements on deposited films, at their measured densities, this method's mean error, and its root-mean-square error in a change, were: Young's modulus 15% high and 31% (9 cases, and 4 with no value); index 31% high and 76% (10 cases, and 7 with no value); dielectric constant κ 4% low and 23% (13 cases, and 1 with no value). Over amorphous materials of all sorts, they were 1% high and 2% for 50 bond lengths, and 1% high and 13% for 53 coordination numbers. The index did no better than predicting no change. No formation energy or thermal conductivity was compared.", "properties": {"Young's modulus": {"bar": "missed, with an error in a change of 31%, against a bar of 22% and 143% for predicting no change", "least_change_taken_as_resolved": "37%"}, "dielectric constant κ": {"bar": "missed, with an error in a change of 23%, against a bar of 15% and 40% for predicting no change", "least_change_taken_as_resolved": "27%"}, "mean bond length": {"bar": "missed, with an error in a change of 2.7% among films, against a bar of 2% and 22% for predicting no change", "least_change_taken_as_resolved": "4%"}, "mean coordination number": {"bar": "missed, with an error in a change of 13% (15% among films), against a bar of 10% and 69% for predicting no change", "least_change_taken_as_resolved": "17%"}}, "failed": {"refractive index": "an error in a change of 76%, against a bar of 3.5% and 18% for predicting no change"}}, "atoms_in_the_cell": {"B": 66, "O": 6, "Si": 28}, "density_g_per_cm3": 2.515, "youngs_modulus_gpa": 223.885, "mean_coordination": 5.06, "mean_bond_length_angstrom": 1.896, "formation_energy_ev_per_atom": 0.056, "pressure_gpa": 0.336, "bulk_modulus_gpa": 134.069, "shear_modulus_gpa": 91.63, "hse06_gap_between_levels_at_gamma_ev": 0.442, "failures": ["It gave no response to a field. Its ε∞ was very uneven or far too large, as a level in the gap can make it, and is left out."], "structure_from_the_learned_potential": {"cubic_cell_side_angstrom": 10.176, "positions_angstrom": {"B": [[0.182, 9.347, 5.125], [2.852, 5.478, 2.688], [8.835, 8.171, 7.347], [4.965, 6.749, 1.434], [5.594, 8.137, 0.45], [9.258, 0.285, 3.417], [9.842, 6.747, 6.718], [1.206, 4.31, 2.59], [9.197, 9.113, 2.37], [5.5, 6.922, 4.346], [1.298, 3.779, 0.867], [7.742, 9.269, 3.392], [3.387, 2.91, 3.731], [4.741, 3.827, 1.082], [3.956, 5.341, 1.367], [0.387, 7.817, 4.191], [4.127, 7.61, 7.357], [4.844, 8.463, 4.385], [8.983, 8.09, 9.141], [7.528, 2.351, 6.787], [4.392, 7.119, 5.704], [4.345, 8.853, 5.973], [4.366, 9.258, 2.87], [3.891, 2.314, 0.829], [9.208, 5.196, 9.187], [0.562, 9.23, 3.293], [6.821, 9.235, 1.112], [9.332, 6.636, 3.773], [1.116, 2.509, 2.006], [4.006, 0.542, 8.272], [4.49, 2.645, 2.414], [6.259, 9.93, 2.701], [8.357, 1.18, 7.98], [7.93, 0.81, 6.272], [4.967, 1.617, 7.422], [4.14, 8.302, 1.407], [1.688, 2.56, 7.155], [5.299, 10.079, 7.072], [2.053, 5.321, 1.199], [4.287, 7.441, 3.026], [7.417, 7.078, 8.326], [0.426, 6.648, 5.256], [8.258, 6.571, 9.804], [7.839, 9.746, 7.49], [8.293, 7.633, 2.726], [2.761, 1.84, 2.391], [3.522, 9.447, 7.278], [5.219, 9.648, 1.31], [6.166, 1.289, 6.132], [1.634, 2.866, 3.623], [0.331, 5.816, 8.122], [7.463, 5.322, 8.901], [4.214, 4.325, 2.972], [0.252, 7.609, 8.114], [3.553, 5.925, 6.748], [2.485, 4.339, 3.87], [8.013, 6.791, 6.622], [9.359, 0.703, 5.09], [9.991, 6.697, 9.579], [5.96, 2.871, 7.158], [10.106, 7.651, 2.539], [2.57, 9.72, 5.859], [8.622, 9.44, 5.855], [2.2, 2.236, 0.727], [6.882, 5.735, 7.369], [3.198, 1.704, 7.263]], "O": [[7.698, 8.9, 4.863], [2.971, 6.762, 3.395], [5.451, 1.469, 4.867], [6.381, 9.357, 7.743], [1.294, 9.35, 5.996], [2.84, 0.468, 4.799]], "Si": [[7.443, 3.576, 3.738], [1.18, 0.644, 0.04], [6.721, 2.006, 8.967], [9.523, 4.784, 3.195], [8.672, 9.544, 0.448], [5.633, 4.954, 4.243], [7.095, 6.903, 1.278], [8.854, 3.357, 5.572], [3.798, 1.85, 5.298], [8.823, 4.991, 7.152], [5.362, 4.724, 6.586], [2.386, 8.647, 0.391], [2.089, 4.626, 7.718], [4.811, 0.859, 10.065], [9.879, 3.565, 9.961], [3.035, 4.074, 9.981], [0.113, 1.791, 8.445], [6.514, 3.974, 0.031], [0.955, 6.953, 0.961], [8.226, 3.404, 1.48], [6.059, 1.669, 3.223], [5.709, 7.938, 8.611], [2.339, 5.983, 5.01], [2.243, 8.179, 8.343], [7.437, 7.205, 4.711], [2.553, 10.138, 3.07], [9.521, 1.415, 1.78], [0.636, 2.24, 5.362]]}}, "structure_relaxed_by_dft": {"cubic_cell_side_angstrom": 10.176, "positions_angstrom": {"B": [[0.235, 9.312, 5.144], [2.841, 5.467, 2.675], [8.818, 8.176, 7.391], [4.99, 6.703, 1.491], [5.638, 8.099, 0.517], [9.216, 0.321, 3.342], [9.808, 6.814, 6.736], [1.27, 4.345, 2.51], [9.25, 9.131, 2.312], [5.513, 6.9, 4.347], [1.34, 3.78, 0.805], [7.79, 9.277, 3.308], [3.336, 2.92, 3.731], [4.758, 3.812, 1.066], [3.966, 5.328, 1.369], [0.429, 7.854, 4.131], [4.133, 7.594, 7.413], [4.861, 8.443, 4.409], [8.92, 8.049, 9.172], [7.541, 2.352, 6.786], [4.433, 7.087, 5.738], [4.416, 8.817, 6.01], [4.387, 9.259, 2.906], [3.907, 2.314, 0.82], [9.196, 5.131, 9.184], [0.59, 9.303, 3.283], [6.876, 9.144, 1.23], [9.35, 6.645, 3.817], [1.11, 2.534, 1.966], [3.979, 0.514, 8.29], [4.479, 2.662, 2.428], [6.25, 9.969, 2.686], [8.334, 1.159, 7.965], [7.882, 0.795, 6.274], [4.911, 1.564, 7.379], [4.174, 8.261, 1.46], [1.636, 2.515, 7.118], [5.259, 10.051, 7.093], [2.12, 5.337, 1.146], [4.287, 7.454, 3.063], [7.448, 7.089, 8.365], [0.344, 6.754, 5.255], [8.269, 6.499, 9.822], [7.813, 9.745, 7.448], [8.284, 7.655, 2.719], [2.731, 1.857, 2.406], [3.555, 9.375, 7.319], [5.237, 9.624, 1.307], [6.163, 1.303, 6.142], [1.582, 2.863, 3.59], [0.312, 5.783, 8.118], [7.423, 5.268, 8.911], [4.162, 4.328, 3.015], [0.235, 7.592, 8.143], [3.508, 5.956, 6.731], [2.423, 4.347, 3.877], [7.973, 6.793, 6.612], [9.385, 0.703, 5.024], [9.973, 6.651, 9.597], [5.92, 2.829, 7.233], [10.094, 7.63, 2.536], [2.576, 9.743, 5.945], [8.609, 9.506, 5.808], [2.227, 2.235, 0.703], [6.874, 5.737, 7.403], [3.171, 1.763, 7.251]], "O": [[7.714, 8.913, 4.815], [2.962, 6.778, 3.416], [5.411, 1.463, 4.886], [6.354, 9.356, 7.796], [1.308, 9.359, 6.051], [2.883, 0.426, 4.851]], "Si": [[7.419, 3.541, 3.733], [1.302, 0.634, 10.122], [6.717, 1.951, 9.007], [9.647, 5.075, 2.721], [8.677, 9.595, 0.434], [5.611, 4.924, 4.259], [7.131, 6.802, 1.303], [8.792, 3.375, 5.595], [3.759, 1.872, 5.285], [8.831, 5.018, 7.124], [5.355, 4.699, 6.59], [2.409, 8.633, 0.448], [2.107, 4.597, 7.776], [4.818, 0.846, 10.091], [9.923, 3.49, 9.936], [3.083, 4.077, 10.006], [0.082, 1.717, 8.407], [6.502, 3.968, 0.053], [0.975, 6.931, 0.949], [8.246, 3.656, 1.546], [6.015, 1.698, 3.247], [5.723, 7.936, 8.675], [2.291, 6.006, 4.99], [2.236, 8.145, 8.379], [7.463, 7.218, 4.699], [2.581, 10.168, 3.094], [9.477, 1.499, 1.684], [0.591, 2.254, 5.31]]}}, "run_times": ["melt and quenches on learned NEPs in LAMMPS, and an anneal on PET-MAD-S 1.6, 6 runs (100 atoms): 10,246 to 10,727 s each on 4 vCPUs (AMD EPYC).", "r²SCAN+rVV10 relaxation in VASP, 6 runs (100 atoms): 553 to 1,417 s each on 16 vCPUs (AMD EPYC, Intel Xeon).", "r²SCAN response to a field in VASP, 2 runs (100 atoms): 1,108 to 1,436 s each on 16 vCPUs (AMD EPYC).", "r²SCAN+rVV10 force constants in VASP, with no result: 308 s on 16 vCPUs (Intel Xeon).", "r²SCAN+rVV10 elastic constants in VASP, with no result: 436 s on 16 vCPUs (AMD EPYC).", "HSE06 levels in VASP, 4 runs (100 atoms): 68 to 103 s each on 16 vCPUs (AMD EPYC, Intel Xeon).", "r²SCAN optical spectrum in VASP, 4 runs (100 atoms): 240 to 465 s each on 16 vCPUs (AMD EPYC, Intel Xeon).", "r²SCAN response to a field in VASP, with no result, 2 runs: 2,424 to 3,816 s each on 16 vCPUs (AMD EPYC, Intel Xeon).", "r²SCAN+rVV10 elastic constants in VASP, 5 runs (100 atoms): 941 to 1,519 s each on 16 vCPUs (AMD EPYC).", "r²SCAN+rVV10 force constants in VASP (100 atoms): 391 s on 16 vCPUs (Intel Xeon)."]}